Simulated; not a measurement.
{"formula": "BAs", "space_group": "P6_3mc", "property": "band gap", "method": {"name": "HSE06, without phonons or spin–orbit coupling, but for the values that name the coupling", "program": "dft", "known_error": "In our tests on 150 semiconductors to which it gave 1 to 4 eV, HSE06 missed the measured gap by 0.3 eV on average, and was up to about 1 eV too narrow in ionic ones."}, "notes": ["In our tests on 16 gaps under 4 eV, HSE06 with the coupling was 0.2 eV narrower than measured on average, and it can be 1 eV narrower in an ionic crystal."], "caution": "The crystal's structure or ground state is in some doubt; see the notes after the results.", "structure": {"cell": {"a": 3.366, "c": 5.574}, "sites": [["B", "2b", "1/3", "2/3", 0], ["As", "2b", "1/3", "2/3", 0.3742]], "relaxed_in": "r²SCAN", "starting_structure": "a calculated one from the Alexandria database"}, "values": {"band_gap_eV": 1.78, "gap_type": "indirect", "valence_top_at": "Γ", "conduction_bottom_at": "M", "least_direct_gap_eV": 2.98, "least_direct_gap_at": "Γ", "band_gap_with_spin_orbit_eV": 1.71}, "measured": ["Measured on BAs (zincblende, F-43m): band gap 1.82 eV.", "Measured on BAs (F-43m): band gap 1.8 eV (approximate value).", "Measured on BAs (zinc blende, F-43m): smallest direct gap 4.12 eV (300 K, spectroscopic ellipsometry)."], "ground_state": {"method": "r²SCAN", "program": "dft", "energy_above_hull_meV_per_atom": 30, "band_gap_eV": 1.33, "magnetic_order": "none"}, "notes_on_the_results": {"notes": ["The gap with spin–orbit coupling is HSE06's, less the 0.07 eV that the coupling takes from the gap in r²SCAN on this structure.", "The remaining notes are on the crystal's structure and ground state.", "Another structure of this formula, a measured one (COD 9008833) in space group F-43m, lies 12 meV per atom below the crystal."]}, "run_times": {"this_property": ["HSE06 single point with band energies (4 atoms, 320 k-points, bands at 1 k-point): 12 s on 16 vCPUs (AMD EPYC).", "r²SCAN+SOC single point with band energies (4 atoms, 196 k-points, with a search for the band edges over many further k-points): 10 s on 4 vCPUs (AMD EPYC).", "Together these used 3.9 vCPU-minutes.", "Of these, the runs added for a study of the band edges with spin–orbit coupling (methods run: r²SCAN+SOC) used 40 vCPU-seconds.", "A calculation may also rest on runs that weren't added for it."]}}